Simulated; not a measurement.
{"formula": "In2Ta3Se6", "space_group": "P-6m2", "property": "relaxed structure and formation energy", "method": {"name": "r²SCAN+rVV10", "program": "dft", "known_error": "On layered crystals in our tests, it missed measured formation enthalpies by 0.08 eV per atom and volumes by 1.9% on average. Its competing phases and elements may have used any of our builds. Put on one zero, their energies agreed within 0.13 meV per atom in nine of ten, but about one magnetic run in fifty ended in another state."}, "notes": ["A learned potential took the relaxation's first steps, and DFT finished it. No distortion of lower symmetry was looked for, except any that an order of spins or orbitals brings, so the crystal may be unstable against one.", "The values with spin–orbit coupling rest on a further run, with no atom moved. All the others leave it out.", "The hull is built from a list of measured and predicted phases of these elements, in the same method. Most of those were relaxed by a learned potential and then loosely by DFT, which in a few left the potential's cell as it was.", "In our tests the cohesive energies of 22 transition metals missed by 0.4 eV per atom on average, and a compound carries its elements' errors in proportion.", "The states at the Fermi level are averaged over about 0.1 eV.", "A label such as Ta1 counts that element's sites, in the structure's order.", "The formation energy is relative to fcc In, bcc Ta and trigonal Se."], "values": {"formation_energy_eV_per_atom": -0.783, "energy_above_hull_meV_per_atom": 17, "cohesive_energy_eV_per_atom": 5.01, "band_gap_eV": 0.0, "states_at_fermi_level_per_eV_per_atom": 0.29, "unenhanced_sommerfeld_coefficient_mJ_per_K2_per_mol_of_atoms": 0.68, "density_g_per_cm3": 8.35, "volume_Å3_per_atom": 22.53, "magnetic_order": "none", "formation_energy_with_spin_orbit_eV_per_atom": -0.779, "band_gap_with_spin_orbit_eV": 0.0, "states_at_fermi_level_with_spin_orbit_per_eV_per_atom": 0.32, "dimensions_of_bonding": 2, "is_polar": false, "nearest_neighbours_Å": {"Ta–Se": 2.58, "In–Se": 3.21}, "neighbours": {"In": "6 Se (3 at 3.21 and 3 at 3.32 Å) and 6 In at 3.46 Å", "Ta1": "6 Se at 2.60 Å and 6 Ta at 3.46 Å [TaSe₆ trigonal prism]", "Ta2": "6 Se (3 at 2.58 and 3 at 2.61 Å) and 6 Ta at 3.46 Å [TaSe₆ trigonal prism]", "Se1": "3 Ta at 2.60 Å and 3 In at 3.32 Å", "Se2": "3 Ta at 2.61 Å and 3 In at 3.21 Å", "Se3": "3 Ta at 2.58 Å"}, "lowest_mixture_of_other_formulas": [{"formula": "InTaSe2", "space_group": "P-6m2", "share_of_atoms": 0.727, "formation_energy_eV_per_atom": -0.748, "structure_is_from": "the Materials Project"}, {"formula": "TaSe2", "space_group": "P6_3/mmc", "share_of_atoms": 0.273, "formation_energy_eV_per_atom": -0.938, "structure_is_from": "the Materials Project"}], "energy_above_that_mixture_meV_per_atom": 17}, "structure": {"cell": {"a": 3.461, "c": 23.899}, "sites": [["In", "2g", 0, 0, 0.1802], ["Ta", "1a", 0, 0, 0], ["Ta", "2g", 0, 0, 0.3553], ["Se", "2h", "1/3", "2/3", 0.0695], ["Se", "2h", "1/3", "2/3", 0.2853], ["Se", "2h", "1/3", "2/3", 0.4239]], "relaxed_in": "r²SCAN+rVV10", "before_relaxation": {"source": "a calculated one from the Alexandria database", "space_group": "P-6m2", "cell": {"a": 3.487, "c": 24.688}, "sites": [["In", "2g", 0, 0, 0.1769], ["Ta", "1a", 0, 0, 0], ["Ta", "2g", 0, 0, 0.3497], ["Se", "2h", "1/3", "2/3", 0.0679], ["Se", "2h", "1/3", "2/3", 0.2815], ["Se", "2h", "1/3", "2/3", 0.4169]]}}, "notes_on_the_results": {"notes": ["Through its 6 Se, In shares faces with 2 Ta, edges with 6 In, and corners with 12 Ta. Through its 6 Se, Ta1 shares faces with 2 In, edges with 6 Ta, and corners with 12 In. Through its 6 Se, Ta2 shares a face with 1 In, edges with 6 Ta, and corners with 6 In.", "The strongest bonds, judged by their lengths, form layers, and the shortest contact between those is Se–Se at 3.64 Å.", "Another structure of this formula, one built by analogy with a form of In₂Ta₃S₆, in space group R32, lies 14 meV per atom below the crystal. That structure has a formation energy of −0.796 eV per atom and 23.4 Å³ per atom, and is listed with 11 atoms in its primitive cell. On its own mesh of k-points, that structure's gap is zero in r²SCAN+rVV10.", "Weak moments appear on a coarse mesh of k-points, but not on the finest."]}, "run_times": {"relaxation_and_ground_state": ["The learned potential PET-MAD, first guess at the structure, which DFT may not use (11 atoms): 8 s on 4 vCPUs (AMD EPYC).", "r²SCAN+rVV10 single point, 5 runs (11 atoms): from 23 s (200 k-points, light settings) to 48 s (200 k-points, spin-polarised, light settings) on 4 vCPUs (Intel Xeon), summing to 3.2 min.", "r²SCAN+rVV10 single point, 5 runs (spin-polarised, light settings): from 10 s (11 atoms, 200 k-points) to 50 s (22 atoms, 100 k-points) on 16 vCPUs, summing to 2.6 min.", "r²SCAN+rVV10 relaxation, 3 runs (11 atoms, spin-polarised): from 40 s (588 k-points, 4 steps) to 84 s (242 k-points, 8 steps) on 16 vCPUs (Intel Xeon), summing to 2.8 min.", "r²SCAN+rVV10 single point with band energies (11 atoms, 242 k-points, bands at 104 k-points): 23 s on 16 vCPUs (Intel Xeon).", "r²SCAN+rVV10 single point with density of states (11 atoms, 162 k-points, 1,296-point k-mesh for the density of states): 18 s on 16 vCPUs (Intel Xeon).", "r²SCAN+rVV10+SOC single point with density of states (11 atoms, 162 k-points, 1,296-point k-mesh for the density of states): 62 s on 16 vCPUs (Intel Xeon).", "Together these used 2.1 vCPU-hours."]}}